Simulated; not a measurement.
{"film": "amorphous In–Ga–Mg oxide (In:Ga:Mg = 1:1:1)", "defect": "an oxygen vacancy", "series": "Oxygen vacancies in amorphous In–Ga–Mg oxide (In:Ga:Mg = 1:1:1), from site to site", "method": "Plane-wave PAW DFT in our DFT code, at the one k-point (¼, ¼, ¼) and at the film's own fixed lattice. r²SCAN found the structures, with the middle of a smooth cutoff at 330 eV in the searches and then at 540 eV. HSE06, DD-PBE0 and HISS are single points at those structures, at 510 eV. DD-PBE0 has 1/ε∞ = 0.3 of exact exchange, by the film's calculated ε∞, and HISS is a double range-separated hybrid. An even number of electrons was relaxed without spin, and then tested for a lower magnetic state in r²SCAN, but in the hybrids only at saddles with a narrow gap. \"HSE06, relaxed\" is no single point, but has each structure converged again in HSE06. At each charge DFT relaxed starting structures about the site, and for a full shell that stayed there a learned potential proposed more. The lowest form at the site was taken, which needn't be the lowest in the cell. Where hops were searched, it then settled, step by step, into any lower minimum that it reaches with its electrons kept, either over less than 0.2 eV or, if that minimum is no hop away, by a way no higher than its lowest hop. Values are for the settled form unless they say otherwise. A vacancy lies at that O site of the perfect film which is left over when all O are matched to those by the least movement, so it can move while trapped electrons stay on some of the same metals. An ionised one often settles at another site, and its main level then includes that move. Annealing, which wasn't done, would let an ionised one find lower sites and the glass close up further about it, and so raise its levels. Where no other start held two electrons, some moved metals or an O by 1 to 3 Å to make room for them, and how fast such a form arises is unknown. A formation energy has the Fermi level at the conduction edge, counts O from ½O₂ and H from ½H₂ at rest, and has Kumagai and Oba's correction for a charge's images. A level (q/q′) is the Fermi level at which those charges tie. Levels are counted from the same method's conduction edge in the perfect cell, with its atoms at rest, so a negative one is in the gap and a positive one in the band. That edge is at Γ, from a 2×2×2 mesh. Electrons that spread over more than a quarter of the atoms are the band's, and give no value. Atoms' shares and charges, lengths and harmonic wavenumbers are r²SCAN's. A free energy adds the ideal gas and three modes for each atom that comes or goes, and no other change in the film's vibrations or edges. To see whether the glass itself had relaxed, each full shell's form was undone, with any missing O put back in the best of up to 25 holes. A form one hop away wasn't, and may include such a gain. It's the end of one of the lowest few hops, and others may end lower. A metal counts as bonded to O and to H within 2.65 and 2.45 Å for In, 2.35 and 2.2 Å for Ga and 2.65 and 2.45 Å for Mg. A bond to O is broken or made if it passes that by 0.15 Å on both sides. Coordinates are in Å from the O, the vacant site, the H or the middle of two H.", "film's_making": "The film is modelled by 6 cubic and periodic cells of 154 atoms, with no surface and no hydrogen of their own. They're fully oxidised (In at +3, Ga at +3, Mg at +2), so no cation dopes them, and they have no carriers. A learned potential cooled each from a melt, at 30 K/ps from 1,900 to 700 K, at no pressure. Its cations began mixed at random, and cells so small can't show whether they would separate. r²SCAN relaxed the cells to zero pressure, though a cube keeps a shear stress, mostly of 1 to 2 GPa, and aged them: it put a vacancy (neutral, and +2) or a proton at each O, or a hydride beside each metal atom, relaxed, undid that and relaxed again, and kept forms that were over 0.04 eV lower with no O–O or metal–metal bond. A wider search can still find lower ones. A sputtered or ALD film isn't made so, and its structure may differ.", "known_errors": "A random sample of defects was repeated, across some tens of amorphous oxides of In or Sn with various other cations. At the same structures, 34 r²SCAN levels differed in VASP by 0.03 eV, and 70 formation energies by 0.05 (root mean squares; 2 and 4% of the gap). From each method's conduction edge, 136 levels lay on average 0.53 eV higher in r²SCAN than in the RPA with G₀W₀'s edge, and 0.38 higher in HSE06 (20 and 14% of G₀W₀'s gap). DD-PBE0's and HISS's differed from the RPA's by 2 and 4% of it (root mean squares), though their gaps are 19 and 23% wider. None of those was a one-electron level, or that of a hydroxyl's own search. The following tests are of the same methods in amorphous In–Ga–Zn oxides, and not in this film. At 34 sites r²SCAN's search was repeated with twice the effort and another seed. Of their 60 forms, 49 kept their energy within 0.05 eV. Seven came out lower, by up to 0.4 eV (about 30% of r²SCAN's gap), and four higher, by up to 0.75. Forms in five compositions were relaxed again in cells eight times as large, in r²SCAN at the lower cutoff and with no new search. Some bare vacancies then gave their electrons to the band, and fell by 0.4 to 1.5 eV (30% of r²SCAN's gap or more), so the small cell can hold forms that a film wouldn't. They were all three neutral ones whose filled level lay within 0.3 eV of the conduction edge, three of 13 from there to 0.7, and seven of nine at +1 within 0.6, but none of 13 deeper forms. With electrons kept at the defect, 39 levels moved by 0.05 eV (root mean square; 4% of that gap), and 81 formation energies by 0.06, but 20 others, in which more than five atoms move over 0.5 Å, by 0.18 (15%). Where the ionised vacancy barely stays at its site, how far it settles depends on the search. ", "lab_check": "Nothing that this method gives for defects in this film has been checked against measurements. Against six measured amorphous oxides with Sn or Mg, HSE06's gaps were on average 31% too narrow, and HISS's and DD-PBE0's 12 and 15% off (root mean squares). What follows is of the same method in oxides of In, Ga and Zn alone. We found no measured thermodynamic level or formation energy of this defect in an amorphous film, so those and their trends with composition are unchecked. In crystalline ZnO, each method makes the vacancy deep, with no stable +1 charge, as is observed. Its filled level's depth there was 32% (1.0 eV) less than its absorption peak's energy in HSE06, which misses our bar of 0.8 eV, and 9 to 11% less in DD-PBE0 and HISS. With no bar set, 53 neutral vacancies' filled levels in amorphous InGaZnO₄ were compared with the mean optical depths of states in two sorts of transistor, which were put down to vacancies only by comparison with DFT. On average HSE06's were 17 and 31% too shallow, DD-PBE0's 36 and 13% too deep, and HISS's within 15%. HSE06's gap of amorphous InGaZnO₄ is 21% under measured ones, and DD-PBE0's and HISS's are 8 to 9% over.", "cell": {"atoms": "In22 Ga22 Mg22 O88", "side_Å": 12.43, "film's_density_g/cm³": 5.2}, "site": "cell 1, site 132 (In2Mg), an O that was chosen at random, apart from its cell's others", "that_O_in_the_perfect_film": {"its_metals_(and_how_many_O_each_has)": "Mg at 2.07 Å (5 O), In at 2.07 Å (5 O), In at 2.12 Å (5 O)", "Bader_charge_e": -1.39, "electron's_potential_energy_over_the_mean_at_O_eV": 0.51, "atoms_within_3.5_Å_xyz": "O 0.00 0.00 0.00; Mg 0.70 1.94 0.14; In -1.86 0.34 0.85; In -0.62 -0.08 -2.03; Mg 1.15 -2.44 0.86; O 2.61 1.20 0.12; O -2.48 0.95 -1.13; O -1.12 2.53 0.98; O 1.39 0.16 -2.62; Ga 2.64 0.28 1.67; O -1.47 -2.04 -1.99; O -0.46 -3.32 0.27; O 1.44 0.95 2.91; O 0.49 2.90 -1.68; O -1.71 0.46 2.89; O -2.85 -1.53 1.06; O 2.80 -1.50 1.36"}, "cell's_gap_eV": {"r²SCAN": 2.1, "HSE06": 3.09, "DD-PBE0": 4.25, "HISS": 3.97, "HSE06, relaxed": 3.17}, "calculated_static_permittivity_in_the_correction": 12.0, "charges": [{"charge": "+2", "starting_structures": "28", "film's_change": {"furthest_move": "In by 1.25 Å", "move_over_0.5_Å": "3 In and 1 O", "bonds_broken": "3 In–O and 1 Mg–O", "bonds_made": "5 In–O"}, "atoms_within_3.5_Å_xyz": "Mg 0.66 2.23 0.16; O 2.41 1.24 0.06; O 1.21 0.05 -2.47; O -2.42 0.71 -1.15; In -2.76 0.31 0.86; In -0.93 -0.32 -2.81; Mg 1.24 -2.59 0.91; O -1.14 2.66 0.91; Ga 2.67 0.33 1.60; O -1.72 0.49 2.63; O -0.45 -3.24 0.31; O -1.46 -2.15 -2.02; O 1.46 1.08 2.78; O 2.74 -1.46 1.32; O 0.46 3.02 -1.67", "formation_energy_eV": {"r²SCAN": 4.07, "HSE06": 4.23, "DD-PBE0": 5.25, "HISS": 5.19, "HSE06, relaxed": 4.34}, "of_which_the_images'_correction_in_r²SCAN_eV": 0.37}, {"charge": "+1", "starting_structures": "3, of which 2 gave electrons to the conduction band", "trapped_electrons": {"of_the_highest_filled_level": "In with 4 O has 31% (and gains 0.55 e), In with 4 O has 7% (and gains 0.13 e)", "closest_of_those_metals": "In–In at 3.19 Å, against 3.16 in the perfect film"}, "film's_change": {"furthest_move": "In by 0.32 Å"}, "trapped_electrons'_Kohn–Sham_level_eV": {"r²SCAN": -1.25, "HSE06": -1.8, "DD-PBE0": -2.85, "HISS": -2.37, "HSE06, relaxed": -1.81}, "formation_energy_eV": {"r²SCAN": 4.46, "HSE06": 4.41, "DD-PBE0": 4.96, "HISS": 5.09, "HSE06, relaxed": 4.47}, "of_which_the_images'_correction_in_r²SCAN_eV": 0.14}, {"charge": "0", "starting_structures": "36, of which 4 gave electrons to the conduction band", "trapped_electrons": {"of_the_highest_filled_level": "In with 4 O has 27% (and gains 0.91 e), In with 4 O has 10% (and gains 0.28 e)", "closest_of_those_metals": "In–In at 2.84 Å, against 3.16 in the perfect film"}, "film's_change": {"furthest_move": "In by 0.57 Å", "move_over_0.5_Å": "1 In"}, "atoms_within_3.5_Å_xyz": "In -1.36 0.07 0.74; In -0.67 -0.07 -2.01; Mg 0.73 2.20 0.17; O 2.47 1.24 0.18; O 1.40 0.17 -2.43; O -2.47 1.01 -1.14; O -1.04 2.58 0.97; Mg 1.31 -2.62 0.83; Ga 2.61 0.27 1.70; O -1.45 -2.06 -2.04; O -1.67 0.42 2.78; O -0.39 -3.29 0.24; O -2.79 -1.55 1.03; O 1.40 0.91 2.93; O 0.50 2.98 -1.67; O 2.83 -1.50 1.33", "trapped_electrons'_Kohn–Sham_level_eV": {"r²SCAN": -1.18, "HSE06": -1.76, "DD-PBE0": -2.78, "HISS": -2.27, "HSE06, relaxed": -1.81}, "formation_energy_eV": {"r²SCAN": 3.66, "HSE06": 3.35, "DD-PBE0": 3.4, "HISS": 3.67, "HSE06, relaxed": 3.35}}], "level_(+2/0)_from_the_conduction_edge_eV": {"r²SCAN": -0.21, "HSE06": -0.44, "DD-PBE0": -0.92, "HISS": -0.76, "HSE06, relaxed": -0.49}, "stable_charge_at_the_conduction_edge,_before_any_hop": {"r²SCAN": "0", "HSE06": "0", "DD-PBE0": "0", "HISS": "0", "HSE06, relaxed": "0"}, "those_methods_agree_on_it": true, "levels_with_every_charge_at_the_chosen_site_eV": {"(+2/+1)": {"r²SCAN": 0.39, "HSE06": 0.19, "DD-PBE0": -0.29, "HISS": -0.1, "HSE06, relaxed": 0.13}, "(+1/0)": {"r²SCAN": -0.8, "HSE06": -1.07, "DD-PBE0": -1.56, "HISS": -1.42, "HSE06, relaxed": -1.11}}, "correlation_energy_U_there,_the_second_electron's_level_less_the_first's_eV": {"r²SCAN": -1.19, "HSE06": -1.25, "DD-PBE0": -1.27, "HISS": -1.31, "HSE06, relaxed": -1.24}, "repeats": [{"method": "Exact exchange with RPA correlation in our DFT code, on r²SCAN's orbitals, with a screening cutoff of 200 eV and at the same k-point and structures. The program warns of so coarse a mesh, but in one InGaZnO₄ cell a 2×2×2 one moved a level and two barriers by under 0.01 eV (about 1% of a barrier). The gap and the edge are G₀W₀'s, on r²SCAN, with a 2×2×2 mesh and a screening cutoff of 100 eV, and the images' correction is r²SCAN's.", "cell's_gap_eV": 3.71, "level_(+2/0)_from_the_conduction_edge_eV": -0.87}], "note_on_the_runs": "A run of rough relaxations has up to four, with the time of all and the steps of the longest.", "run_times": ["rough r²SCAN relaxations of a search, in our DFT code, 37 runs (153 to 154 atoms): 51 to 1,646 s each on 4 vCPUs (AMD EPYC, Intel Xeon).", "relaxations with a learned potential, and not DFT, 2 runs (153 atoms): 7 s each on one shared H100.", "r²SCAN relaxation and single point, in our DFT code, 4 runs (153 to 154 atoms): 161 to 312 s each on 8 vCPUs (AMD EPYC, Intel Xeon).", "single points in HSE06, DD-PBE0, HISS, with the search for lower states, in our DFT code, 2 runs (153 atoms): 1,199 to 4,782 s each on 16 vCPUs (Intel Xeon).", "HSE06 relaxation and single point, in our DFT code, 3 runs (153 to 154 atoms): 22 to 60 s each on one H100.", "single points in HSE06, DD-PBE0, HISS, with the search for lower states, in our DFT code, 2 runs (153 to 154 atoms): 50 to 89 s each on one H100.", "HSE06 relaxation and single point, in our DFT code (153 atoms): 347 s on 16 vCPUs (AMD EPYC).", "the molecule O₂ in each method, in our DFT code (2 atoms): 476 s on 8 vCPUs (Intel Xeon).", "r²SCAN force constants by finite differences, in our DFT code (154 atoms): 201 s on 8 vCPUs (AMD EPYC).", "single point with r²SCAN, then GW, in our DFT code (154 atoms): 32 s on one H100.", "single point with r²SCAN, then the RPA, in our DFT code, 2 runs (153 atoms): 73 to 75 s each on one H100.", "single points in r²SCAN, HSE06, DD-PBE0, HISS, with the search for lower states, in our DFT code (154 atoms): 129 s on one H100.", "single points in HSE06, with the search for lower states, in our DFT code (154 atoms): 35 s on one H100."]}